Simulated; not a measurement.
{"formula": "Cs2Hg3Br8", "space_group": "C2/m", "property": "orbital make-up of the electronic states", "method": {"name": "r²SCAN+rVV10, with Löwdin's projections of the states", "program": "our DFT code", "known_error": "In our tests on 61 crystals, our DFT code and VASP agreed within 0.05 eV on a centre and 1 point on a share nine times in ten, but another choice of orbitals often changes a share by 10 to 60% of itself, and typically moves a centre by 0.1 eV, or by 0.3 for an early metal's d and 0.7 for a metal's p."}, "notes": ["Our DFT code projects the states on free atoms' orbitals, made orthogonal by Löwdin's method, and our own script averages over energy, so counts and shares are approximate.", "A shell's centre is the mean energy of the middle 80% of its filled states, over all its element's atoms, and its marks are the means around their 10% and 90% points. Its count includes its share of the bonds, so a formally empty shell has one too.", "Energies are from the valence-band top, and states are counted down to −17 eV. A shell may have gaps between its marks, so its centre is a mean and needn't be a level. Weight in a distant band can pull a mark far out, and the centre too.", "The shares of the highest filled and the lowest empty state are means over any states that are degenerate with them. Those within 0.3 eV can differ, since a flatter band nearby can outweigh that state.", "The empty d shell of Cs isn't projected on, so the other atoms' shares take in part of that weight.", "These states are calculated without spin–orbit coupling, which would split Br 4p, Cs 5p and Hg 5d.", "The remaining notes are on the crystal's structure and ground state.", "The gap of a halide in r²SCAN+rVV10 is typically 25 to 35% too narrow, by our tests."], "caution": "Some of these results are doubtful; see the notes after them.", "values": {"filled_shells": {"Cs 5p": {"electrons_per_atom": 6.0, "centre_eV": -6.57, "lower_mark_eV": -6.6, "upper_mark_eV": -6.3}, "Hg 5d": {"electrons_per_atom": 9.9, "centre_eV": -5.38, "lower_mark_eV": -5.9, "upper_mark_eV": -4.2}, "Br 4p": {"electrons_per_atom": 5.6, "centre_eV": -1.09, "lower_mark_eV": -3.4, "upper_mark_eV": -0.3}}, "shares_within_0.3_eV_of_the_valence_band_top_percent": {"Br 4p": 92, "Hg 5d": 6, "the rest": 2}, "shares_within_0.3_eV_of_the_conduction_band_bottom_percent": {"Br 4p": 33, "Hg 5d": 2, "the rest": 65}, "shares_of_the_highest_filled_state_percent": {"Br 4p": 94, "Hg 5d": 5, "the rest": 1}, "shares_of_the_lowest_empty_state_percent": {"Br 4p": 29, "Hg 5d": 2, "the rest": 68}}, "structure": {"cell": {"a": 16.16, "b": 10.952, "c": 6.028, "beta": 108.43}, "sites": [["Cs", "4i", 0.2672, 0, 0.9946], ["Hg", "2a", 0, 0, 0], ["Hg", "4h", 0, 0.3138, 0.5], ["Br", "4i", 0.1184, 0, 0.3788], ["Br", "4i", 0.4006, 0, 0.6124], ["Br", "8j", 0.1005, 0.2316, 0.8856]], "relaxed_in": "r²SCAN+rVV10", "starting_structure": "a calculated one from the Alexandria database"}, "ground_state": {"method": "r²SCAN+rVV10", "program": "our DFT code", "energy_above_hull_meV_per_atom": 43, "magnetic_order": "none"}, "notes_on_the_results": {"notes": ["The highest energy at which Cs 5p holds most of the states is −6.49 eV, and the next band begins 0.35 eV above that.", "The rest of the states lies in shells that aren't named, such as most elements' outer s, or in no orbital, as between the atoms. At the conduction-band bottom it is so large that the named shells are a poor description. Most metals' empty p shells aren't projected on, so their neighbours' counts and shares take in part of that weight.", "The remaining notes are on the crystal's structure and ground state.", "The crystal's relaxation moved far from the starting structure.", "Another structure of this formula, one built by analogy with a form of Cs₂Hg₃I₈, in space group Cm, lies 13 meV per atom below the crystal."]}, "run_times": {"this_property": ["Our DFT code, r²SCAN+rVV10 single point with density of states (13 atoms, 45 k-points, 490-point k-mesh for the density of states): 25 s on 16 vCPUs (AMD EPYC)."]}}